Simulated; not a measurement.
{"formula": "RbKGeI4", "space_group": "I4mm", "property": "electric field gradients and quadrupole couplings", "method": {"name": "r²SCAN+rVV10", "program": "dft", "known_error": "In our tests on 74 crystals, 83 quadrupole couplings of various elements lay typically 10% from the measured ones, and within 25% four times in five, though small ones can be far off."}, "notes": ["The gradients are for atoms at rest. Vzz is the tensor's principal value of largest size. A coupling is the size of eQVzz/h, for the isotope's tabulated quadrupole moment Q (Stone, IAEA, INDC(NDS)-0833, 2021). A site's number counts its element's sites in the structure's order.", "Spin–orbit coupling is left out, which can move the gradients at and beside I. In our tests it moved some heavy elements' by next to nothing, and Bi's in Bi₂Se₃ by over half.", "The remaining notes are on the crystal's structure and ground state.", "With spin–orbit coupling a gap in r²SCAN+rVV10 is usually too narrow, so it needn't be nearer the real one than the gap without."], "caution": "The crystal's structure or ground state is in some doubt; see the notes after the results.", "values": {"sites": {"Rb": {"Vzz_1e21_V_per_m2": -1.03, "asymmetry": 0.0, "isotope": "87Rb", "quadrupole_coupling_size_MHz": 3.31, "highest_NQR_line_MHz": 1.66}, "K": {"Vzz_1e21_V_per_m2": -0.67, "asymmetry": 0.0, "isotope": "39K", "quadrupole_coupling_size_MHz": 0.977, "highest_NQR_line_MHz": 0.489}, "Ge": {"Vzz_1e21_V_per_m2": 1.37, "asymmetry": 0.0, "isotope": "73Ge", "quadrupole_coupling_size_MHz": 6.51, "highest_NQR_line_MHz": 1.09}, "I1": {"Vzz_1e21_V_per_m2": 22.7, "asymmetry": 0.0, "Vzz_axis": "along c (towards a neighbouring Ge)", "isotope": "127I", "quadrupole_coupling_size_MHz": 377, "highest_NQR_line_MHz": 113}, "I2": {"Vzz_1e21_V_per_m2": 26.8, "asymmetry": 0.0, "Vzz_axis": "along c (towards a neighbouring Ge)", "isotope": "127I", "quadrupole_coupling_size_MHz": 446, "highest_NQR_line_MHz": 134}, "I3": {"Vzz_1e21_V_per_m2": 47.3, "asymmetry": 0.14, "Vzz_axis": "at right angles to c (towards a neighbouring Ge)", "isotope": "127I", "quadrupole_coupling_size_MHz": 786, "highest_NQR_line_MHz": 235}}}, "structure": {"cell": {"a": 5.771, "c": 17.996}, "sites": [["Rb", "2a", 0, 0, 0], ["K", "2a", 0, 0, 0.2752], ["Ge", "2a", 0, 0, 0.639], ["I", "2a", 0, 0, 0.4691], ["I", "2a", 0, 0, 0.8029], ["I", "4b", 0, 0.5, 0.1396]], "relaxed_in": "r²SCAN+rVV10", "starting_structure": "a calculated one from the Alexandria database"}, "ground_state": {"method": "r²SCAN+rVV10", "program": "dft", "energy_above_hull_meV_per_atom": 54, "magnetic_order": "none"}, "notes_on_the_results": {"notes": ["By Löwdin's projections, I1's p orbital along the axis of Vzz holds 1.71 electrons, and the two across it 1.93 each on average; I2's p orbital along the axis of Vzz holds 1.67 electrons, and the two across it 1.93 each on average; I3's p orbital along the axis of Vzz holds 1.49 electrons, and the two across it 1.92 each on average. These counts move charge from anions to cations, so they compare only between sites with like neighbours, and to about 0.03 electron. In our tests such counts followed large changes of a gradient, but not always those of about 10%.", "The remaining notes are on the crystal's structure and ground state.", "At its size, the gap in r²SCAN+rVV10 is typically 20 to 40% too narrow, by our tests, and can be under half the real one."]}, "run_times": {"this_property": ["r²SCAN+rVV10 single point with electric field gradients (7 atoms, 147 k-points): 29 s on 4 vCPUs (Intel Xeon).", "r²SCAN+rVV10 single point (7 atoms, 147 k-points): 16 s on 4 vCPUs (AMD EPYC).", "Together these used 3.0 vCPU-minutes."]}}